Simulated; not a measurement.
{"material": "amorphous SiO₂/largely crystalline HfO₂ with an oxide layer of 75% W and 25% Yb", "family": "dipole layers between amorphous silica and largely crystalline hafnia", "design": {"dopant": "W", "codopant": "Yb", "share": 25}, "added_cations_1e14_per_cm2": {"W": 5.44, "Yb": 1.81}, "method": "Learned potentials made this structure. NEP89 quenched the two films, and PET-MAD relaxed them, and then, with every mass set to 25 u, melted the middle of the stack at 5000 K, held it at 3200 K for 4.5 ps, cooled it to 1400 K in 9 ps and then to 100 K, and relaxed it. r²SCAN in VASP at 420 eV (PAW, Γ point, dipole correction) then relaxed it for up to 12 steps, towards 0.12 eV/Å. Atoms tagged 0 stayed where the potentials put them, and those tagged 2 moved as one body. A threshold shift is the vacuum step of a blank, which is the same stack with a layer of HfO₂, less this stack's. The learned potential is poor for open 4f shells, so it melted Lu in place of Yb, and only the DFT relaxation tells the two apart. There Yb is trivalent, with its 4f electrons held in the core, so their levels are left out of the gap. Our DFT code has no PAW file of Eu, Gd or Yb with 4f in the core, so VASP calculated these cells. The undoped ones are our DFT code's.", "check_against_measurements": "This method missed its check: for six elements, differences between mean shifts were 0.32 V off, where 0.25 was allowed and predicting no change gives 0.44. That supports a large change's direction, and not its size. The other quantities are unchecked. No measured shift was compared for W. No measured shift was compared for Yb.", "limits": "There is no silicon channel, gate metal or fixed charge, and the layer was put at the interface by hand. The potentials have no explicit long-range electrostatics. PET-MAD's energies favour large dipoles more than r²SCAN's do, so it probably exaggerates differences between layers. The slab's free faces can set its gap. The melt's height is fixed by an assumed volume for each oxide, which the added thickness mostly repeats.", "note": "This is one small glass. Its step scatters from glass to glass by 0.6 to 1.2 V, depending on the layer, so only the mean of many is a prediction. A state's shares are of its weight inside VASP's PAW spheres, and another division would give other shares.", "zero_of_the_shifts": "The blank only adds HfO₂ to HfO₂, which should shift nothing, yet its vacuum step lies 0.26 ± 0.05 V from that of the stack with no layer, for an unknown cause. So the zero of these shifts is unsure by about that much, and those from the blank were mostly more negative than the measured ones. This layer's mean shift is negative from the blank and positive from the stack with no layer, so the calculation doesn't show which way it moves a threshold.", "threshold_shift_of_all_cells_V": {"mean": -0.183, "standard_error": 0.09, "cells": 126, "mean_from_the_stack_with_no_layer": 0.083}, "r2SCAN": {"vacuum_step_hafnia_less_silica_eV": -1.79, "slab_gap_eV": 1.872, "highest_filled_state_shares": {"O": 0.95, "Si": 0.01, "Hf": 0.0, "W": 0.02, "Yb": 0.02}, "lowest_empty_state_shares": {"O": 0.19, "Si": 0.0, "Hf": 0.08, "W": 0.7, "Yb": 0.03}, "threshold_shift_V": 0.115, "largest_force_left_eV_per_angstrom": 0.137, "dopants": {"W": {"effective_coordination_number": 4.21, "oxygen_bond_angstrom": 1.823, "share_of_its_oxygens_on_Si": 0.24, "share_of_its_oxygens_on_Hf": 0.52}, "Yb": {"effective_coordination_number": 5.24, "oxygen_bond_angstrom": 2.173, "share_of_its_oxygens_on_Si": 0.5, "share_of_its_oxygens_on_Hf": 0.42}}, "Si_O_Si_bridges": 41, "oxygens_on_one_Si": 15, "O_O_bonds": 0}, "structure_from_the_learned_potentials": {"cell_angstrom": [10.5, 10.5, 31.0], "elements": "O O O Si O O O Si Si Si O O O O Si O O O O O O O O O O Si Si O O O Si Si O Si O O Si O O O Si Si Si O Si O O Si O O O O O O O O Si O Si O O Si Si O Si O Si Si O Si O O O Hf O O Hf O O Hf O O O Hf O O Hf Hf Hf O O Hf Hf O O O Hf Hf O O O O O O O Hf O Hf Hf Hf O O O O O O O Hf O O Hf O O Hf O Hf O O O Hf Hf O Hf O O O O O O O O Hf Hf O O O O W O W O W W W O W Yb Yb O O O O O O O O O O O O O O O", "tags": "10011101101011011000001010011010111000100000101001110010001011000011011122122111111212222111221121222212211112121222111122112111111121211222212111111111111111111111111111111", "positions_angstrom": [[6.634, 9.932, 12.775], [8.244, 7.063, 5.5], [1.873, 1.411, 7.319], [2.201, 6.83, 11.98], [4.471, 5.276, 16.789], [3.419, 7.904, 11.87], [1.326, 9.439, 7.588], [6.979, 6.475, 11.192], [0.145, 3.087, 9.737], [7.905, 9.722, 8.795], [8.218, 5.535, 14.524], [9.821, 8.393, 6.778], [6.138, 7.835, 11.026], [1.797, 3.409, 9.668], [4.308, 3.884, 6.708], [9.346, 3.248, 13.6], [4.149, 3.622, 11.064], [9.495, 9.501, 9.125], [7.973, 9.884, 5.584], [5.726, 4.216, 5.985], [7.394, 2.097, 5.852], [3.8, 10.243, 7.813], [5.534, 4.407, 14.199], [7.485, 3.846, 7.901], [7.472, 5.863, 9.778], [7.238, 3.66, 6.288], [0.405, 1.994, 7.068], [0.332, 5.247, 14.384], [8.199, 6.825, 12.222], [1.698, 5.361, 8.055], [3.106, 9.473, 11.475], [2.68, 9.256, 8.436], [2.591, 5.562, 13.006], [10.471, 2.298, 12.785], [10.364, 2.42, 11.171], [7.784, 0.582, 7.914], [1.443, 4.853, 6.524], [3.001, 4.612, 6.014], [5.941, 5.406, 11.852], [8.394, 4.509, 5.51], [8.338, 4.94, 8.759], [3.43, 1.327, 7.709], [1.965, 6.646, 8.994], [0.536, 7.417, 9.051], [6.104, 9.424, 11.274], [4.382, 4.26, 8.312], [9.566, 4.31, 9.653], [0.031, 8.687, 8.181], [7.431, 8.528, 7.757], [10.33, 0.801, 13.234], [2.415, 9.598, 9.992], [4.634, 10.074, 11.253], [0.649, 3.451, 6.432], [0.347, 5.81, 5.721], [7.079, 10.001, 10.136], [4.195, 2.248, 6.621], [9.213, 5.822, 6.036], [9.158, 5.789, 7.663], [8.161, 7.098, 13.832], [9.852, 1.128, 6.188], [1.378, 3.12, 13.18], [1.698, 4.54, 13.865], [8.248, 0.815, 6.361], [3.086, 7.684, 8.375], [8.273, 8.459, 6.341], [10.147, 2.132, 8.464], [3.926, 1.037, 18.663], [3.468, 3.429, 9.56], [3.798, 1.894, 9.181], [9.446, 4.457, 14.66], [0.911, 2.239, 16.539], [2.511, 4.194, 15.287], [9.179, 1.05, 23.224], [5.256, 9.887, 23.925], [5.813, 7.771, 18.982], [3.982, 2.744, 25.123], [5.455, 6.208, 23.612], [8.462, 8.813, 20.83], [9.532, 7.904, 22.82], [1.055, 4.364, 20.315], [1.985, 4.22, 18.264], [4.342, 10.248, 17.775], [9.936, 8.757, 18.549], [2.875, 7.77, 24.869], [4.983, 1.927, 13.467], [1.087, 4.42, 23.43], [5.349, 2.674, 23.582], [7.809, 1.008, 24.761], [0.418, 6.417, 23.412], [2.605, 5.569, 20.86], [7.981, 9.008, 16.725], [2.069, 0.895, 20.846], [2.635, 4.423, 24.732], [3.436, 9.725, 25.318], [8.819, 3.681, 22.921], [7.234, 6.892, 22.584], [0.017, 2.618, 23.689], [9.03, 10.392, 19.747], [6.055, 8.156, 24.414], [6.904, 5.995, 25.11], [3.842, 4.328, 23.087], [6.37, 4.393, 23.205], [8.15, 6.582, 19.709], [8.769, 9.529, 24.723], [1.181, 8.365, 23.96], [6.714, 7.763, 20.873], [5.423, 2.679, 21.492], [8.873, 5.278, 18.352], [8.755, 3.297, 20.923], [8.03, 7.629, 24.284], [6.95, 10.198, 19.118], [9.178, 2.677, 25.242], [5.82, 9.415, 21.72], [1.504, 2.753, 25.295], [1.606, 6.179, 25.173], [1.159, 0.762, 23.754], [0.095, 10.403, 21.114], [6.084, 9.434, 17.42], [2.263, 1.164, 18.881], [1.178, 7.38, 21.623], [10.267, 9.858, 23.161], [3.909, 7.798, 23.211], [9.758, 1.004, 18.234], [4.198, 4.33, 21.078], [6.193, 0.064, 25.5], [6.068, 5.888, 15.482], [5.004, 6.453, 21.432], [0.25, 2.667, 21.431], [9.641, 6.627, 16.826], [3.091, 7.655, 21.221], [9.937, 7.264, 20.535], [4.061, 0.52, 20.293], [7.941, 4.321, 24.608], [2.548, 9.512, 21.332], [6.472, 0.946, 23.196], [8.037, 1.45, 20.683], [4.147, 9.8, 14.251], [6.703, 2.76, 25.091], [9.334, 6.054, 24.62], [3.859, 0.948, 23.247], [4.06, 6.036, 25.131], [5.991, 0.822, 20.79], [2.735, 1.144, 24.893], [2.703, 3.015, 20.775], [9.118, 0.894, 15.544], [0.554, 9.137, 15.884], [5.258, 7.591, 16.642], [4.605, 6.579, 18.176], [6.64, 7.394, 14.333], [9.675, 8.393, 16.722], [4.902, 5.07, 19.225], [5.515, 0.266, 14.028], [9.284, 2.006, 16.8], [2.309, 3.248, 16.842], [5.336, 1.902, 18.981], [5.445, 3.707, 12.451], [0.55, 9.381, 13.601], [6.052, 3.59, 18.003], [7.578, 2.344, 17.171], [6.201, 0.211, 15.685], [10.091, 5.419, 21.504], [7.122, 5.338, 17.086], [9.898, 3.676, 19.195], [2.196, 10.168, 12.548], [9.452, 3.908, 16.22], [3.797, 2.295, 17.166], [7.484, 4.065, 19.524], [0.895, 7.577, 12.478], [3.183, 7.293, 18.918], [9.244, 8.089, 14.455], [2.246, 6.11, 10.488], [6.866, 2.951, 11.948], [0.184, 6.062, 19.137]]}, "structure_after_r2SCAN": {"cell_angstrom": [10.5, 10.5, 31.0], "elements": "O O O Si O O O Si Si Si O O O O Si O O O O O O O O O O Si Si O O O Si Si O Si O O Si O O O Si Si Si O Si O O Si O O O O O O O O Si O Si O O Si Si O Si O Si Si O Si O O O Hf O O Hf O O Hf O O O Hf O O Hf Hf Hf O O Hf Hf O O O Hf Hf O O O O O O O Hf O Hf Hf Hf O O O O O O O Hf O O Hf O O Hf O Hf O O O Hf Hf O Hf O O O O O O O O Hf Hf O O O O W O W O W W W O W Yb Yb O O O O O O O O O O O O O O O", "tags": "10011101101011011000001010011010111000100000101001110010001011000011011122122111111212222111221121222212211112121222111122112111111121211222212111111111111111111111111111111", "positions_angstrom": [[6.73, 9.861, 12.71], [8.244, 7.063, 5.5], [1.873, 1.411, 7.319], [2.254, 6.757, 11.971], [4.37, 5.261, 16.345], [3.452, 7.856, 11.858], [1.326, 9.439, 7.588], [6.964, 6.456, 11.114], [0.133, 3.093, 9.712], [7.905, 9.722, 8.795], [8.256, 5.526, 14.295], [9.821, 8.393, 6.778], [6.091, 7.798, 10.967], [1.78, 3.413, 9.645], [4.308, 3.884, 6.708], [9.341, 3.188, 13.491], [4.117, 3.662, 11.018], [9.495, 9.501, 9.125], [7.973, 9.884, 5.584], [5.726, 4.216, 5.985], [7.394, 2.097, 5.852], [3.8, 10.243, 7.813], [5.634, 4.23, 14.092], [7.485, 3.846, 7.901], [7.416, 5.868, 9.693], [7.238, 3.66, 6.288], [0.405, 1.994, 7.068], [0.369, 5.17, 14.265], [8.26, 6.862, 12.03], [1.698, 5.361, 8.055], [3.128, 9.425, 11.478], [2.68, 9.256, 8.436], [2.657, 5.481, 12.984], [10.467, 2.239, 12.687], [10.322, 2.356, 11.091], [7.784, 0.582, 7.914], [1.443, 4.853, 6.524], [3.001, 4.612, 6.014], [6.013, 5.357, 11.835], [8.394, 4.509, 5.51], [8.338, 4.94, 8.759], [3.43, 1.327, 7.709], [1.965, 6.646, 8.994], [0.536, 7.417, 9.051], [6.118, 9.376, 11.243], [4.382, 4.26, 8.312], [9.561, 4.326, 9.662], [0.031, 8.687, 8.181], [7.431, 8.528, 7.757], [10.332, 0.744, 13.132], [2.449, 9.582, 10.001], [4.656, 10.058, 11.327], [0.649, 3.451, 6.432], [0.347, 5.81, 5.721], [7.054, 9.99, 10.109], [4.195, 2.248, 6.621], [9.213, 5.822, 6.036], [9.158, 5.789, 7.663], [8.197, 7.083, 13.638], [9.852, 1.128, 6.188], [1.382, 3.055, 13.026], [1.73, 4.429, 13.781], [8.248, 0.815, 6.361], [3.086, 7.684, 8.375], [8.273, 8.459, 6.341], [10.147, 2.132, 8.464], [3.974, 1.03, 18.173], [3.444, 3.435, 9.528], [3.798, 1.894, 9.181], [9.453, 4.433, 14.51], [0.736, 2.006, 16.116], [2.446, 3.928, 15.201], [9.021, 0.954, 22.788], [5.097, 9.791, 23.489], [5.627, 7.652, 18.623], [3.823, 2.648, 24.687], [5.296, 6.111, 23.177], [8.327, 8.744, 20.542], [9.393, 7.8, 22.417], [0.864, 4.282, 19.984], [1.812, 4.023, 17.961], [4.279, 10.157, 17.377], [9.877, 8.606, 18.346], [2.716, 7.674, 24.433], [4.94, 1.867, 13.265], [0.929, 4.324, 22.994], [5.19, 2.578, 23.146], [7.65, 0.911, 24.325], [0.259, 6.32, 22.976], [2.443, 5.459, 20.457], [7.935, 8.942, 16.518], [1.917, 0.813, 20.259], [2.476, 4.327, 24.296], [3.277, 9.629, 24.882], [8.656, 3.579, 22.503], [7.068, 6.809, 22.159], [-0.142, 2.522, 23.254], [8.856, 10.27, 19.402], [5.896, 8.06, 23.978], [6.745, 5.899, 24.674], [3.683, 4.231, 22.651], [6.211, 4.297, 22.77], [8.018, 6.54, 19.328], [8.61, 9.432, 24.287], [1.022, 8.269, 23.524], [6.585, 7.686, 20.459], [5.258, 2.592, 21.075], [8.751, 5.147, 18.006], [8.567, 3.178, 20.526], [7.872, 7.533, 23.848], [6.807, 9.983, 18.836], [9.019, 2.581, 24.806], [5.632, 9.321, 21.322], [1.346, 2.657, 24.859], [1.447, 6.083, 24.738], [1.0, 0.665, 23.318], [-0.023, 10.34, 20.697], [5.996, 9.296, 17.09], [2.256, 1.301, 18.232], [1.049, 7.328, 21.201], [10.108, 9.761, 22.725], [3.75, 7.701, 22.775], [9.661, 0.816, 17.899], [4.024, 4.227, 20.665], [6.034, -0.032, 25.064], [6.033, 5.869, 15.173], [4.852, 6.35, 21.006], [0.068, 2.582, 21.048], [9.571, 6.541, 16.546], [2.94, 7.546, 20.765], [9.795, 7.197, 20.145], [3.902, 0.569, 19.817], [7.783, 4.225, 24.172], [2.439, 9.416, 20.628], [6.314, 0.85, 22.76], [7.867, 1.335, 20.289], [4.177, 9.659, 14.149], [6.544, 2.664, 24.655], [9.175, 5.957, 24.184], [3.7, 0.852, 22.811], [3.902, 5.939, 24.696], [5.846, 0.721, 20.428], [2.576, 1.048, 24.457], [2.533, 2.884, 20.374], [8.916, 0.788, 15.224], [0.576, 9.087, 15.753], [5.162, 7.546, 16.28], [4.44, 6.474, 17.776], [6.668, 7.385, 14.084], [9.636, 8.31, 16.482], [4.71, 4.938, 18.809], [5.494, 0.2, 13.854], [9.193, 1.885, 16.491], [2.186, 2.876, 16.692], [5.441, 1.748, 18.597], [5.483, 3.604, 12.319], [0.544, 9.341, 13.507], [5.903, 3.5, 17.569], [7.506, 2.312, 16.883], [6.217, 0.212, 15.49], [9.949, 5.353, 21.144], [7.012, 5.287, 16.776], [9.741, 3.528, 18.844], [2.223, 10.122, 12.551], [9.373, 3.875, 16.057], [3.95, 2.26, 16.817], [7.341, 4.009, 19.165], [0.944, 7.498, 12.461], [2.973, 7.164, 18.481], [9.256, 8.078, 14.306], [2.271, 6.078, 10.469], [6.86, 2.83, 11.685], [0.035, 5.911, 18.799]]}, "run_times": ["melt and quench of 2 cells with the learned potential PET-MAD, 64 runs (173 atoms): 2,274 to 6,916 s each on 4 vCPUs (AMD EPYC, Intel Xeon).", "r²SCAN relaxation in VASP, 128 runs (173 atoms): 1,358 to 14,206 s each on 16 vCPUs (AMD EPYC, Intel Xeon).", "HSE06 single point in VASP, 4 runs (173 atoms): 2,264 to 3,886 s each on 16 vCPUs (AMD EPYC, Intel Xeon)."]}